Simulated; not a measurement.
{"formula": "EuSc2O4", "space_group": "Fd-3m", "property": "Mössbauer parameters", "of": {"nucleus": "151Eu"}, "method": {"name": "r²SCAN", "program": "dft", "known_error": "In our tests its isomer shifts missed 26 measured ones by 1.3 mm/s on average, of a range of 14."}, "notes": ["The parameters are for atoms at rest. Velocities are for the γ ray of 21.54 keV.", "The isomer shift is against EuF₃, from the density at the nucleus by a straight line that is fitted to the measured shifts of 26 sites. It spreads the shifts of Eu(II) about half as widely again as they are measured. For Eu(III) it has held only in oxides and a fluoride. Beside Cl and Br, r²SCAN left that ion partly divalent, and its shift 4 mm/s too low.", "The remaining notes are on the crystal's structure and ground state.", "r²SCAN can make the volume of a compound of divalent Eu 5% too small.", "r²SCAN puts europium's filled 4f states too high, so the real gap may be much wider than r²SCAN's.", "r²SCAN can choose the wrong magnetic order, or give one to a crystal that really has none."], "caution": "The crystal's structure or ground state is in some doubt; see the notes after the results.", "structure": {"origin_choice": 2, "cell": {"a": 9.21}, "sites": [["Eu", "8a", 0.125, 0.125, 0.125], ["Sc", "16d", 0.5, 0.5, 0.5], ["O", "32e", 0.2689, 0.2689, 0.2689]], "relaxed_in": "r²SCAN", "starting_structure": "a calculated one from the Open Quantum Materials Database"}, "values": {"sites": {"Eu": {"isomer_shift_mm_per_s": -8.0, "quadrupole_coupling_mm_per_s": 0}}}, "ground_state": {"method": "r²SCAN", "program": "dft", "energy_above_hull_meV_per_atom": 45, "magnetic_order": "antiferromagnetic"}, "notes_on_the_results": {"notes": ["No hyperfine field is given, since in our tests at Eu and Gd its contact part was 3 to 8 times the whole measured field.", "The remaining notes are on the crystal's structure and ground state.", "The crystal lies 45 meV per atom above another structure of this formula, one built by analogy with a form of EuY₂O₄, in space group Pnma."]}, "run_times": {"this_property": ["r²SCAN single point with electric field gradients (14 atoms, 6×6×6 k-mesh, spin-polarised): 74 s on 4 vCPUs (Intel Xeon)."]}}